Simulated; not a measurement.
{"formula": "TlCu2NbS4", "space_group": "Ama2", "property": "electric field gradients and quadrupole couplings", "method": {"name": "r²SCAN", "program": "dft", "known_error": "In our tests on 74 crystals, 83 quadrupole couplings of various elements lay typically 10% from the measured ones, and within 25% four times in five, though small ones can be far off."}, "notes": ["The gradients are for atoms at rest. Vzz is the tensor's principal value of largest size. A coupling is the size of eQVzz/h, for the isotope's tabulated quadrupole moment Q (Stone, IAEA, INDC(NDS)-0833, 2021). A site's number counts its element's sites in the structure's order.", "Spin–orbit coupling is left out, which can move the gradients at and beside Tl. In our tests it moved some heavy elements' by next to nothing, and Bi's in Bi₂Se₃ by over half.", "We haven't compared a gradient at Tl with measurement, so the known error doesn't cover it.", "The remaining notes are on the crystal's structure and ground state.", "r²SCAN puts Cu's and Ag's filled d levels too high, so such a compound's gap is typically 0.6 to 1.1 eV too narrow, and can close.", "With spin–orbit coupling a gap in r²SCAN is usually too narrow, so it needn't be nearer the real one than the gap without."], "caution": "Some of these results are doubtful; see the notes after them.", "values": {"sites": {"Tl": {"Vzz_1e21_V_per_m2": -4.19, "asymmetry": 0.24}, "Cu1": {"Vzz_1e21_V_per_m2": -1.37, "asymmetry": 0.98, "isotope": "63Cu", "quadrupole_coupling_size_MHz": 7.29, "highest_NQR_line_MHz": 4.18}, "Cu2": {"Vzz_1e21_V_per_m2": -1.98, "asymmetry": 0.32, "Vzz_axis": "at 30° to its shortest bond (to S)", "isotope": "63Cu", "quadrupole_coupling_size_MHz": 10.5, "highest_NQR_line_MHz": 5.36}, "Nb": {"Vzz_1e21_V_per_m2": -4.43, "asymmetry": 0.18, "isotope": "93Nb", "quadrupole_coupling_size_MHz": 34.2, "highest_NQR_line_MHz": 5.69}, "S1": {"Vzz_1e21_V_per_m2": 4.53, "asymmetry": 0.01, "isotope": "33S", "quadrupole_coupling_size_MHz": 7.6, "highest_NQR_line_MHz": 3.8}, "S2": {"Vzz_1e21_V_per_m2": -1.98, "asymmetry": 0.92, "isotope": "33S", "quadrupole_coupling_size_MHz": 3.32, "highest_NQR_line_MHz": 1.88}, "S3": {"Vzz_1e21_V_per_m2": 4.54, "asymmetry": 0.4, "isotope": "33S", "quadrupole_coupling_size_MHz": 7.62, "highest_NQR_line_MHz": 3.91}}}, "structure": {"cell": {"a": 7.394, "b": 18.354, "c": 5.517}, "sites": [["Tl", "4b", 0.25, 0.1814, 0], ["Cu", "4a", 0, 0, 0.2321], ["Cu", "4b", 0.25, 0.3948, 0.2132], ["Nb", "4b", 0.25, 0.388, 0.713], ["S", "4b", 0.25, 0.2908, 0.4541], ["S", "4b", 0.25, 0.4933, 0.477], ["S", "8c", 0.0009, 0.1055, 0.4594]], "relaxed_in": "r²SCAN", "starting_structure": "a guess, made by putting other elements into another crystal's structure, and relaxing or resizing it with learned potentials"}, "ground_state": {"method": "r²SCAN", "program": "dft", "energy_above_hull_meV_per_atom": 0, "magnetic_order": "none"}, "notes_on_the_results": {"notes": ["By Löwdin's projections, Cu1's d orbitals hold 9.71 electrons, and dxy + dx²−y² − (dxz + dyz)/2 − dz² is +0.03, with z along the axis of Vzz; Cu2's d orbitals hold 9.71 electrons, and dxy + dx²−y² − (dxz + dyz)/2 − dz² is +0.01, with z along the axis of Vzz. These counts move charge from anions to cations, so they compare only between sites with like neighbours, and to about 0.03 electron. A positive imbalance makes Vzz more positive, but uneven p orbitals, which aren't counted, often outweigh it.", "Where the asymmetry is near 1, Vzz's sign and axis say little."]}, "run_times": {"this_property": ["r²SCAN single point with electric field gradients (16 atoms, 135 k-points): 40 s on 4 vCPUs (Intel Xeon).", "r²SCAN single point (16 atoms, 135 k-points): 84 s on 4 vCPUs (Intel Xeon).", "Together these used 8.3 vCPU-minutes."]}}